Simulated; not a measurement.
{"formula": "Zr2Cu2Zn", "space_group": "P4/mbm", "property": "plasma frequency and Fermi velocity", "method": {"name": "r²SCAN", "program": "The DFT code and BoltzTraP2 26.3.1", "known_error": "In our tests on 28 metals, its plasma frequencies missed the measured ones by 13% in the median and were mostly too high, most of all in the magnets Fe and FeSn, at 1.7 and 2.6 times the measured."}, "notes": ["BoltzTraP2 interpolated the bands from 804 irreducible k-points. The sums over the Fermi surface are at 300 K, without spin–orbit coupling. The plasma frequency is Drude's, unscreened. All electrons are taken to have one mean free path λ, which isn't calculated. Correlations that make electrons heavier are left out."], "values": {"plasma_frequency_eV": 2.96, "rms_fermi_velocity_1e5_m_per_s": 2.65, "resistivity_times_mean_free_path_1e-16_ohm_m2": 15.9, "lowest_plasma_frequency_eV": 2.07, "highest_plasma_frequency_eV": 4.2, "resistivity_times_mean_free_path_along_best_axis_1e-16_ohm_m2": 8.08, "resistivity_times_mean_free_path_along_worst_axis_1e-16_ohm_m2": 31.0}, "structure": {"cell": {"a": 6.895, "c": 3.554}, "sites": [["Zr", "4g", 0.1717, 0.6717, 0], ["Cu", "4h", 0.3732, 0.8732, 0.5], ["Zn", "2b", 0, 0, 0.5]], "relaxed_in": "r²SCAN", "starting_structure": "a calculated one from the Alexandria database"}, "ground_state": {"method": "r²SCAN", "program": "dft", "energy_above_hull_meV_per_atom": 51, "magnetic_order": "none"}, "notes_on_the_results": {"notes": ["The plasma frequency is 2.07 eV in the ab plane and 4.20 along c, with a root mean square of 2.96. On their own k-mesh, these sums have 0.80 states per eV and atom at the Fermi level.", "The resistivity times λ is 31.0 × 10⁻¹⁶ Ω m² in the ab plane and 8.08 along c, with a harmonic mean of 15.9."]}, "run_times": {"this_property": ["r²SCAN single point with band energies (10 atoms, 252 k-points, bands at 60 k-points): 21 s on 4 vCPUs (AMD EPYC).", "r²SCAN single point with band energies, 6 runs (10 atoms, 252 k-points): from 10 s (bands at 130 k-points) to 23 s (bands at 804 k-points) on 16 vCPUs (AMD EPYC), summing to 92 s.", "BoltzTraP2, band interpolation and Boltzmann transport, 4 runs (10 atoms, 9 bands): from 4 s (60 irreducible k-points) to 6 s (804 irreducible k-points) on 4 vCPUs (AMD EPYC), summing to 18 s.", "Together these used 27 vCPU-minutes."]}}